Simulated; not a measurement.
{"material": "Na(110) on Pt₂Si(100) (ThH₂ structure)", "family": "metal films on silicides and a germanide", "design": {"metal": "Na(110)", "substrate": "Pt2Si(100)"}, "interface": "Na(110) on Pt₂Si(100) (ThH₂ structure)", "metal_structure": "bcc", "model": "A clean film on a clean face, at 0 K. It is strained to a common cell with at least six of its atoms to a layer, and never to a smaller one or a multiple of that, even where the two lattices match, so it usually meets the face at many different sites. The work of adhesion is the work to part them, or twice the metal's surface energy if that is less. The contact angle follows from it by the Young–Dupré equation.", "method": "r²SCAN+rVV10 with PAW at 450 eV, in the DFT code. The learned potential PET-MAD searched for the face's reconstruction and the film's placing, and DFT relaxed the lowest that it found, with the ceramic's lower half held and the film's outer layers rigid. There is no dipole correction. Each material's crystal and surface energy, and an insulator's band edges, were calculated once beforehand, and aren't among this design's timed runs.", "check_against_measurements": {"summary": "No measurement of wetting was found for these crystals, so the values are unchecked. On insulating oxides and halides, the same method's changes were 0.73 J/m² off, against 0.84 for predicting none.", "properties": {}}, "caution": "Some of these results are doubtful; see the notes after them.", "work_of_adhesion_J_per_m2": 0.53, "work_to_part_J_per_m2": 1.92, "work_to_part_before_sides_relax_J_per_m2": 2.07, "work_to_part_by_PET_MAD_J_per_m2": 1.74, "given_back_as_sides_relax_J_per_m2": {"film": 0.13, "ceramic": 0.01}, "contact_angle_degrees": 0, "metal_surface_energy_J_per_m2": 0.26, "ceramic_surface_energy_mean_of_both_faces_J_per_m2": 2.01, "first_layer_above_highest_ceramic_atom_angstrom": 2.04, "first_layer_to_nearest_ceramic_atom": {"Na–Pt": {"least_angstrom": 2.96, "mean_angstrom": 2.98, "film_atoms": 11, "film_atoms_near_the_least": 11, "near_means_within_angstrom": 0.35}, "Na–Si": {"least_angstrom": 3.24, "mean_angstrom": 3.31, "film_atoms": 11, "film_atoms_near_the_least": 11, "near_means_within_angstrom": 0.35}}, "in_the_top_angstrom_of_a_cell_of_the_bare_face": "1 Si and 2 Pt", "area_angstrom2": 140.1, "film_principal_strains": [0.041, -0.0237], "angle_as_laid_between_film_shortest_in_plane_bond_and_face_shortest_repeat_degrees": 26.7, "k_mesh": [4, 2, 1], "crystals": ["Pt₂Si is indexed in I4/mmm, with a = 3.935 Å, c = 5.933 Å, as DFT relaxed it. It started from the Crystallography Open Database's entry 1539010, which PET-MAD relaxed first."], "structure_relaxed_by_PET_MAD": {"cell_angstrom": [[3.935, 5.933, 0.0], [-15.738, 11.866, 0.0], [0.0, 0.0, 30.626]], "elements": ["Pt", "Pt", "Pt", "Pt", "Pt", "Pt", "Pt", "Pt", "Pt", "Pt", "Pt", "Pt", "Si", "Si", "Si", "Si", "Si", "Si", "Pt", "Pt", "Pt", "Pt", "Pt", "Pt", "Pt", "Pt", "Pt", "Pt", "Pt", "Pt", "Si", "Si", "Si", "Si", "Si", "Si", "Pt", "Pt", "Pt", "Pt", "Pt", "Pt", "Pt", "Pt", "Pt", "Pt", "Pt", "Pt", "Si", "Si", "Si", "Si", "Si", "Si", "Pt", "Pt", "Pt", "Pt", "Pt", "Pt", "Pt", "Pt", "Pt", "Pt", "Pt", "Pt", "Si", "Si", "Si", "Si", "Si", "Si", "Pt", "Pt", "Pt", "Pt", "Pt", "Pt", "Pt", "Pt", "Pt", "Pt", "Pt", "Pt", "Si", "Si", "Si", "Si", "Si", "Si", "Na", "Na", "Na", "Na", "Na", "Na", "Na", "Na", "Na", "Na", "Na", "Na", "Na", "Na", "Na", "Na", "Na", "Na", "Na", "Na", "Na", "Na", "Na", "Na", "Na", "Na", "Na", "Na", "Na", "Na", "Na", "Na", "Na", "Na", "Na", "Na", "Na", "Na", "Na", "Na", "Na", "Na", "Na", "Na"], "positions_angstrom": [[-13.774, 10.481, 5.615], [-5.905, 10.481, 5.615], [-9.839, 10.481, 5.615], [-5.905, 4.548, 5.615], [1.964, 4.548, 5.615], [-1.97, 4.548, 5.615], [-9.839, 13.245, 5.616], [-5.905, 7.312, 5.616], [-5.905, 13.245, 5.616], [-1.97, 7.312, 5.616], [-13.774, 13.245, 5.616], [1.964, 7.312, 5.616], [-11.807, 11.864, 5.5], [-3.938, 11.864, 5.5], [-7.872, 11.864, 5.5], [-3.938, 5.931, 5.5], [3.931, 5.931, 5.5], [-0.003, 5.931, 5.5], [-11.805, 13.361, 7.544], [-7.871, 7.428, 7.544], [-7.871, 13.361, 7.544], [-3.936, 7.428, 7.544], [-0.002, 1.495, 7.544], [-0.002, 7.428, 7.544], [-11.805, 16.302, 7.544], [-7.871, 10.369, 7.544], [-11.805, 10.369, 7.544], [-3.936, 10.369, 7.544], [-0.002, 4.436, 7.544], [-3.936, 4.436, 7.544], [-9.838, 14.831, 7.466], [-5.904, 8.898, 7.466], [-9.838, 8.898, 7.466], [-1.969, 8.898, 7.466], [1.966, 2.966, 7.466], [-1.969, 2.966, 7.466], [-13.771, 10.383, 9.503], [-5.902, 10.383, 9.503], [-9.836, 10.383, 9.503], [-5.902, 4.45, 9.503], [1.967, 4.45, 9.503], [-1.967, 4.45, 9.503], [-9.836, 13.349, 9.503], [-5.902, 7.416, 9.503], [-9.836, 7.416, 9.503], [-1.967, 7.416, 9.503], [-13.771, 13.349, 9.503], [-1.967, 1.483, 9.503], [-11.804, 11.866, 9.503], [-7.869, 5.933, 9.503], [-7.869, 11.866, 9.503], [-3.935, 5.933, 9.503], [0.0, 0.0, 9.503], [-0.0, 5.933, 9.503], [-11.804, 13.366, 11.47], [-7.864, 7.428, 11.471], [-7.869, 13.361, 11.468], [-3.937, 7.42, 11.469], [-0.001, 1.496, 11.471], [0.007, 7.423, 11.467], [-11.806, 16.303, 11.475], [-7.866, 10.364, 11.473], [-11.806, 10.369, 11.47], [-3.931, 10.363, 11.471], [0.003, 4.435, 11.469], [-3.942, 4.433, 11.468], [-9.837, 14.835, 11.581], [-5.897, 8.898, 11.58], [-9.836, 8.898, 11.573], [-1.966, 8.891, 11.577], [1.966, 2.968, 11.576], [-1.968, 2.969, 11.575], [-13.772, 10.495, 13.464], [-5.89, 10.477, 13.47], [-9.841, 10.476, 13.46], [-5.897, 4.537, 13.472], [1.958, 4.543, 13.47], [-1.971, 4.544, 13.443], [-9.834, 13.252, 13.466], [-5.89, 7.317, 13.472], [-5.9, 13.255, 13.462], [-1.963, 7.319, 13.447], [-13.776, 13.273, 13.475], [1.96, 7.32, 13.469], [-11.806, 11.878, 13.499], [-3.926, 11.868, 13.498], [-7.865, 11.862, 13.498], [-3.928, 5.93, 13.519], [3.928, 5.942, 13.51], [-0.009, 5.932, 13.514], [-3.896, 8.849, 15.085], [-3.93, 2.955, 15.082], [1.87, 5.893, 16.129], [-7.855, 8.903, 15.009], [-5.894, 5.902, 16.147], [-9.786, 11.813, 16.144], [-9.809, 5.961, 16.132], [-13.667, 11.921, 16.138], [-7.877, 14.826, 15.045], [-15.787, 14.856, 15.082], [-11.788, 14.853, 15.049], [-1.245, 9.12, 19.058], [-1.503, 5.364, 18.903], [-1.966, 1.641, 19.254], [-4.394, 10.701, 19.229], [-4.754, 6.99, 19.317], [-7.706, 12.284, 19.267], [-8.036, 8.529, 19.001], [-10.918, 13.89, 19.072], [-11.343, 10.119, 19.125], [-14.11, 15.41, 19.095], [-14.662, 11.681, 19.368], [-3.023, 7.964, 22.15], [-3.381, 4.188, 22.15], [0.196, 6.346, 22.15], [-6.242, 9.582, 22.15], [-6.6, 5.806, 22.15], [-9.462, 11.2, 22.15], [-9.819, 7.424, 22.15], [-12.681, 12.818, 22.15], [-9.104, 14.976, 22.15], [-15.9, 14.436, 22.15], [-12.323, 16.594, 22.15], [-1.235, 9.042, 25.126], [-1.592, 5.267, 25.126], [-1.95, 1.492, 25.126], [-4.454, 10.661, 25.126], [-4.812, 6.885, 25.126], [-7.673, 12.279, 25.126], [-8.031, 8.503, 25.126], [-10.892, 13.897, 25.126], [-11.25, 10.121, 25.126], [-14.112, 15.515, 25.126], [-14.469, 11.739, 25.126]]}, "structure_relaxed_by_DFT": {"cell_angstrom": [[3.935, 5.933, 0.0], [-15.738, 11.866, 0.0], [0.0, 0.0, 30.626]], "elements": ["Pt", "Pt", "Pt", "Pt", "Pt", "Pt", "Pt", "Pt", "Pt", "Pt", "Pt", "Pt", "Si", "Si", "Si", "Si", "Si", "Si", "Pt", "Pt", "Pt", "Pt", "Pt", "Pt", "Pt", "Pt", "Pt", "Pt", "Pt", "Pt", "Si", "Si", "Si", "Si", "Si", "Si", "Pt", "Pt", "Pt", "Pt", "Pt", "Pt", "Pt", "Pt", "Pt", "Pt", "Pt", "Pt", "Si", "Si", "Si", "Si", "Si", "Si", "Pt", "Pt", "Pt", "Pt", "Pt", "Pt", "Pt", "Pt", "Pt", "Pt", "Pt", "Pt", "Si", "Si", "Si", "Si", "Si", "Si", "Pt", "Pt", "Pt", "Pt", "Pt", "Pt", "Pt", "Pt", "Pt", "Pt", "Pt", "Pt", "Si", "Si", "Si", "Si", "Si", "Si", "Na", "Na", "Na", "Na", "Na", "Na", "Na", "Na", "Na", "Na", "Na", "Na", "Na", "Na", "Na", "Na", "Na", "Na", "Na", "Na", "Na", "Na", "Na", "Na", "Na", "Na", "Na", "Na", "Na", "Na", "Na", "Na", "Na", "Na", "Na", "Na", "Na", "Na", "Na", "Na", "Na", "Na", "Na", "Na"], "positions_angstrom": [[-13.774, 10.481, 5.615], [-5.905, 10.481, 5.615], [-9.839, 10.481, 5.615], [-5.905, 4.548, 5.615], [1.964, 4.548, 5.615], [-1.97, 4.548, 5.615], [-9.839, 13.245, 5.616], [-5.905, 7.312, 5.616], [-5.905, 13.245, 5.616], [-1.97, 7.312, 5.616], [-13.774, 13.245, 5.616], [1.964, 7.312, 5.616], [-11.807, 11.864, 5.5], [-3.938, 11.864, 5.5], [-7.872, 11.864, 5.5], [-3.938, 5.931, 5.5], [3.931, 5.931, 5.5], [-0.003, 5.931, 5.5], [-11.805, 13.361, 7.544], [-7.871, 7.428, 7.544], [-7.871, 13.361, 7.544], [-3.936, 7.428, 7.544], [-0.002, 1.495, 7.544], [-0.002, 7.428, 7.544], [-11.805, 16.302, 7.544], [-7.871, 10.369, 7.544], [-11.805, 10.369, 7.544], [-3.936, 10.369, 7.544], [-0.002, 4.436, 7.544], [-3.936, 4.436, 7.544], [-9.838, 14.831, 7.466], [-5.904, 8.898, 7.466], [-9.838, 8.898, 7.466], [-1.969, 8.898, 7.466], [1.966, 2.966, 7.466], [-1.969, 2.966, 7.466], [-13.771, 10.383, 9.503], [-5.902, 10.383, 9.503], [-9.836, 10.383, 9.503], [-5.902, 4.45, 9.503], [1.967, 4.45, 9.503], [-1.967, 4.45, 9.503], [-9.836, 13.349, 9.503], [-5.902, 7.416, 9.503], [-9.836, 7.416, 9.503], [-1.967, 7.416, 9.503], [-13.771, 13.349, 9.503], [-1.967, 1.483, 9.503], [-11.804, 11.866, 9.503], [-7.869, 5.933, 9.503], [-7.869, 11.866, 9.503], [-3.935, 5.933, 9.503], [0.0, 0.0, 9.503], [0.0, 5.933, 9.503], [-11.804, 13.364, 11.466], [-7.866, 7.423, 11.467], [-7.87, 13.36, 11.465], [-3.939, 7.416, 11.467], [-0.001, 1.498, 11.467], [0.008, 7.422, 11.466], [-11.805, 16.308, 11.47], [-7.866, 10.365, 11.467], [-11.805, 10.371, 11.466], [-3.931, 10.362, 11.466], [0.005, 4.442, 11.467], [-3.944, 4.435, 11.466], [-9.837, 14.835, 11.57], [-5.899, 8.894, 11.568], [-9.836, 8.897, 11.564], [-1.967, 8.888, 11.567], [1.967, 2.97, 11.564], [-1.968, 2.971, 11.566], [-13.77, 10.494, 13.452], [-5.893, 10.471, 13.456], [-9.839, 10.475, 13.449], [-5.9, 4.533, 13.459], [1.963, 4.541, 13.458], [-1.971, 4.546, 13.432], [-9.833, 13.251, 13.453], [-5.894, 7.311, 13.457], [-5.9, 13.248, 13.45], [-1.965, 7.311, 13.433], [-13.774, 13.272, 13.46], [1.963, 7.316, 13.454], [-11.804, 11.875, 13.469], [-3.928, 11.86, 13.47], [-7.865, 11.859, 13.467], [-3.928, 5.925, 13.497], [3.932, 5.94, 13.478], [-0.008, 5.929, 13.494], [-3.902, 8.844, 15.079], [-3.929, 2.953, 15.069], [1.898, 5.897, 16.113], [-7.858, 8.896, 15.013], [-5.89, 5.898, 16.126], [-9.784, 11.819, 16.121], [-9.817, 5.952, 16.112], [-13.691, 11.92, 16.113], [-7.874, 14.826, 15.044], [-15.784, 14.859, 15.072], [-11.788, 14.851, 15.047], [-1.246, 9.13, 19.03], [-1.551, 5.364, 18.761], [-1.967, 1.638, 19.232], [-4.406, 10.699, 19.203], [-4.779, 7.0, 19.306], [-7.704, 12.292, 19.262], [-8.041, 8.546, 18.941], [-10.921, 13.898, 19.036], [-11.342, 10.105, 19.086], [-14.125, 15.424, 19.066], [-14.636, 11.692, 19.365], [-3.024, 7.964, 22.141], [-3.382, 4.188, 22.141], [0.195, 6.346, 22.141], [-6.243, 9.582, 22.141], [-6.601, 5.806, 22.141], [-9.462, 11.2, 22.141], [-9.82, 7.424, 22.141], [-12.682, 12.818, 22.141], [-9.105, 14.975, 22.141], [-15.901, 14.436, 22.141], [-12.324, 16.593, 22.141], [-1.236, 9.042, 25.117], [-1.593, 5.267, 25.117], [-1.951, 1.491, 25.117], [-4.455, 10.66, 25.117], [-4.812, 6.885, 25.117], [-7.674, 12.279, 25.117], [-8.032, 8.503, 25.117], [-10.893, 13.897, 25.117], [-11.251, 10.121, 25.117], [-14.112, 15.515, 25.117], [-14.47, 11.739, 25.117]]}, "work_of_adhesion_is_capped": "The calculated work to part is larger than the metal's own work of cohesion, so the work of adhesion is the latter. The work to part is the interface's, and a margin of under about 0.1 J/m² doesn't settle which would break first.", "notes_on_the_results": {"warnings": ["The first layer's atoms have moved sideways against one another by 1.3 Å in rms, so that layer has turned or rearranged under the rest of the film, and the results are for that structure. In PET-MAD this placing takes 1.74 J/m² to part, against a median of 1.74 for all 16.", "Relaxed from where they part, the two sides would give 1.99 J/m². The work to part is less, since a side lies lower when it's relaxed as it was first made."]}, "run_times": ["search of a film's placings with PET-MAD (134 atoms): 102 s on 16 vCPUs (AMD EPYC).", "r²SCAN+rVV10 relaxation of a slab, 5 runs (44 to 134 atoms): 23 to 376 s each on 16 vCPUs (AMD EPYC)."]}